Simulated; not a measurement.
{"material": "amorphous Ta₅₄Hf₄₆ oxide", "family": "amorphous high-κ oxides", "design": {"base": "Hf", "second": "Ta", "second_percent": 54, "third": null, "third_percent": 0, "fourth": null, "fourth_percent": 0, "nitrogen": 0}, "nominal_atomic_percent": {"Hf": 14.07, "O": 69.42, "Ta": 16.51}, "method": "One cell of this glass, which learned potentials quenched from the melt and DFT then relaxed. One cell's values scatter about the glass's. Springs kept the hot anions from pairing. So fast a quench leaves more disorder than a real glass has, and the composition may really crystallise or unmix. VASP then calculated the cells in r²SCAN+rVV10 at one k-point, without spin. A cell counts as relaxed if no force is over 0.15 eV/Å. A learned potential proposes how the ions follow a strain or a field, and directions in which it slides are pinned. That can leave one cell's modulus a fifth too high. The moduli are Voigt's averages, an upper bound. Neighbours are counted within 1.32 times the cation's usual distance to its three nearest anions, and their means are over the cations. The mean bond length averages each kind of bond's median. The formation energy is from the elements' crystals and molecules, whose runs had their own cutoff and k-meshes, with no correction. The electrons' responses are plain r²SCAN's. The spectrum is of independent electrons on a finer mesh, with the empty bands raised by HSE06's shift. Tauc's line is fitted where α is 30,000 to 200,000 per cm, and no gap is given where it ends well below the cells' lowest transitions. The index is at 633 nm, from ε∞ in a finite field, with that spectrum's dispersion.", "check_against_measurements": {"summary": "Against measurements on dense films and bulk glasses of oxides and oxynitrides, this method's mean error, and its root-mean-square error in a change, were: density 1% low and 5% (45 cases); Young's modulus 18% low and 21% (29 cases); index 1% high and 3% (34 cases); dielectric constant κ 3% low and 37% (76 cases); Tauc gap 13% low and 23% (31 cases, and 1 with no value). Over amorphous materials of all sorts, they were 1% high and 2% for 50 bond lengths, and 1% high and 13% for 53 coordination numbers. No formation energy or thermal conductivity was compared.", "properties": {"density": {"bar": "met", "least_change_taken_as_resolved": "12%"}, "Young's modulus": {"bar": "missed, with an error in a change of 21% (23% among films), against a bar of 11% and 64% for predicting no change", "least_change_taken_as_resolved": "26%"}, "refractive index": {"bar": "missed, with an error in a change of 4.1% among films, against a bar of 3.5% and 19% for predicting no change", "least_change_taken_as_resolved": "7%"}, "dielectric constant κ": {"bar": "missed, with an error in a change of 37% (45% among films), against a bar of 15% and 90% for predicting no change", "least_change_taken_as_resolved": "57%"}, "Tauc gap": {"bar": "missed, with an error in a change of 23%, against a bar of 9% and 39% for predicting no change", "least_change_taken_as_resolved": "26%"}, "mean bond length": {"bar": "missed, with an error in a change of 2.7% among films, against a bar of 2% and 22% for predicting no change", "least_change_taken_as_resolved": "4%"}, "mean coordination number": {"bar": "missed, with an error in a change of 13% (15% among films), against a bar of 10% and 69% for predicting no change", "least_change_taken_as_resolved": "17%"}}}, "atoms_in_the_cell": {"Hf": 14, "O": 68, "Ta": 16}, "density_g_per_cm3": 8.278, "youngs_modulus_gpa": 117.674, "mean_coordination": 5.967, "mean_bond_length_angstrom": 2.033, "formation_energy_ev_per_atom": -3.323, "static_dielectric_constant": 19.114, "refractive_index": 2.089, "tauc_gap_ev": 4.934, "bulk_modulus_gpa": 100.179, "shear_modulus_gpa": 45.113, "electronic_dielectric_constant": 4.208, "hse06_gap_between_levels_at_gamma_ev": 4.782, "failures": [], "structure_from_the_learned_potential": {"cubic_cell_side_angstrom": 10.974, "positions_angstrom": {"Hf": [[4.985, 6.921, 7.022], [5.869, 7.014, 3.41], [3.704, 10.293, 3.966], [10.554, 5.311, 0.917], [10.471, 3.46, 9.247], [5.622, 1.519, 10.628], [10.726, 9.211, 8.8], [4.333, 4.251, 8.92], [10.946, 9.491, 3.55], [4.912, 9.444, 0.563], [7.31, 8.634, 9.028], [6.628, 9.919, 5.381], [1.812, 4.965, 6.691], [0.535, 1.695, 1.317]], "O": [[4.727, 7.61, 1.801], [3.369, 5.45, 2.368], [0.893, 7.762, 7.936], [8.948, 5.936, 5.89], [9.35, 4.851, 10.232], [7.514, 2.146, 0.396], [5.196, 6.31, 5.216], [5.655, 0.18, 1.111], [8.476, 9.789, 6.355], [7.538, 6.792, 9.536], [9.93, 2.193, 6.629], [7.807, 0.82, 5.478], [10.474, 8.208, 5.196], [10.896, 2.436, 3.095], [3.458, 10.085, 2.03], [9.684, 0.021, 8.473], [9.926, 0.868, 0.547], [0.342, 3.431, 0.181], [7.528, 8.128, 4.625], [9.012, 4.302, 1.932], [10.391, 0.106, 4.657], [5.87, 5.457, 8.152], [9.196, 8.082, 7.999], [2.484, 3.734, 5.143], [5.138, 8.521, 8.917], [4.699, 2.891, 4.236], [3.053, 8.415, 0.096], [8.573, 4.302, 7.946], [1.931, 0.643, 0.169], [9.76, 7.12, 0.684], [5.093, 2.955, 1.194], [0.056, 4.312, 5.279], [0.467, 9.306, 10.651], [7.085, 2.382, 3.057], [2.154, 10.197, 8.764], [0.542, 5.202, 2.72], [0.917, 1.982, 8.896], [0.264, 10.03, 6.878], [6.735, 8.734, 0.135], [5.491, 2.402, 6.463], [3.011, 3.382, 7.526], [5.954, 4.9, 2.782], [2.96, 0.934, 4.945], [3.373, 5.813, 7.724], [7.874, 3.513, 5.295], [0.879, 10.874, 2.325], [6.929, 0.198, 9.565], [2.449, 2.966, 2.495], [8.95, 2.246, 9.229], [4.011, 5.468, 10.503], [4.326, 10.812, 9.909], [5.082, 8.865, 4.318], [9.277, 9.406, 2.4], [6.1, 3.345, 9.371], [1.938, 9.398, 4.611], [8.903, 9.447, 10.24], [6.838, 7.934, 7.041], [3.359, 8.553, 6.856], [0.211, 4.602, 7.781], [6.879, 4.91, 0.26], [7.471, 7.264, 2.225], [1.438, 6.105, 0.37], [1.095, 8.349, 2.214], [5.568, 0.379, 4.362], [3.498, 0.885, 7.546], [5.492, 10.31, 6.943], [1.732, 6.633, 5.579], [3.766, 2.412, 9.888]], "Ta": [[4.278, 3.776, 2.609], [4.06, 9.92, 8.106], [8.469, 8.338, 1.106], [8.702, 0.645, 10.08], [8.745, 7.758, 6.079], [1.429, 8.339, 6.238], [1.696, 9.6, 0.997], [6.592, 2.108, 4.822], [7.341, 3.646, 1.62], [2.445, 1.096, 9.313], [1.038, 3.759, 3.687], [9.351, 4.052, 6.257], [3.18, 6.526, 0.779], [7.428, 4.929, 9.433], [3.667, 2.274, 6.024], [9.744, 0.305, 6.363]]}}, "structure_relaxed_by_dft": {"cubic_cell_side_angstrom": 10.915, "positions_angstrom": {"Hf": [[4.956, 6.87, 7.002], [5.854, 6.982, 3.424], [3.65, 10.274, 3.958], [10.516, 5.279, 0.915], [10.367, 3.417, 9.186], [5.598, 1.49, 10.565], [10.694, 9.148, 8.713], [4.331, 4.178, 8.812], [10.862, 9.482, 3.508], [4.879, 9.391, 0.599], [7.248, 8.66, 8.959], [6.56, 9.846, 5.424], [1.776, 4.945, 6.655], [0.641, 1.748, 1.326]], "O": [[4.717, 7.558, 1.79], [3.335, 5.421, 2.369], [0.879, 7.66, 7.844], [8.976, 5.904, 5.797], [9.269, 4.806, 10.212], [7.504, 2.071, 0.422], [5.186, 6.241, 5.198], [5.612, 0.19, 1.151], [8.502, 9.711, 6.131], [7.49, 6.81, 9.518], [9.916, 2.213, 6.616], [7.717, 0.866, 5.64], [10.456, 8.143, 5.122], [10.846, 2.487, 3.069], [3.432, 10.021, 2.034], [9.588, 10.901, 8.385], [9.968, 0.914, 0.502], [0.371, 3.449, 0.153], [7.446, 8.027, 4.563], [8.981, 4.258, 1.951], [10.358, 0.179, 4.61], [5.858, 5.425, 8.113], [9.113, 8.075, 7.916], [2.532, 3.784, 5.081], [5.085, 8.376, 8.853], [4.653, 2.836, 4.216], [3.045, 8.365, 0.072], [8.52, 4.3, 7.93], [1.966, 0.638, 0.148], [9.743, 7.08, 0.625], [5.086, 2.907, 1.191], [0.108, 4.277, 5.27], [0.453, 9.261, 10.573], [7.048, 2.342, 3.121], [2.115, 10.119, 8.718], [0.516, 5.267, 2.734], [0.848, 1.926, 8.844], [0.286, 9.974, 6.814], [6.697, 8.715, 0.137], [5.393, 2.562, 6.506], [2.869, 3.311, 7.489], [5.93, 4.841, 2.8], [2.818, 0.983, 4.858], [3.366, 5.746, 7.667], [7.808, 3.542, 5.322], [0.887, 10.847, 2.303], [6.886, 0.128, 9.54], [2.415, 2.936, 2.404], [8.855, 2.198, 9.138], [4.012, 5.375, 10.418], [4.309, 10.724, 9.864], [5.043, 8.837, 4.311], [9.197, 9.354, 2.372], [6.095, 3.31, 9.352], [1.922, 9.358, 4.563], [8.871, 9.399, 10.178], [6.793, 7.938, 6.959], [3.348, 8.51, 6.789], [0.163, 4.596, 7.746], [6.836, 4.871, 0.32], [7.441, 7.16, 2.187], [1.452, 6.061, 0.355], [1.055, 8.31, 2.198], [5.458, 0.412, 4.517], [3.461, 0.831, 7.454], [5.561, 10.263, 7.069], [1.771, 6.567, 5.472], [3.762, 2.38, 9.798]], "Ta": [[4.266, 3.754, 2.594], [4.029, 9.817, 8.092], [8.417, 8.258, 1.07], [8.672, 0.624, 10.063], [8.694, 7.713, 6.004], [1.399, 8.26, 6.135], [1.684, 9.554, 0.979], [6.536, 2.146, 4.905], [7.316, 3.58, 1.653], [2.416, 1.091, 9.216], [1.062, 3.805, 3.652], [9.33, 4.054, 6.258], [3.197, 6.471, 0.745], [7.385, 4.937, 9.434], [3.593, 2.267, 5.968], [9.703, 0.33, 6.321]]}}, "run_times": ["melt and quench on the learned potential PET-MAD-S 1.6, 5 runs (98 to 102 atoms): 3,656 to 4,637 s each on 4 vCPUs (Intel Xeon).", "r²SCAN+rVV10 relaxation in VASP, 6 runs (98 to 102 atoms): 381 to 978 s each on 16 vCPUs (AMD EPYC, Intel Xeon).", "r²SCAN response to a field in VASP, 4 runs (98 atoms): 1,253 to 2,201 s each on 16 vCPUs (AMD EPYC, Intel Xeon).", "r²SCAN+rVV10 force constants in VASP, 4 runs (98 atoms): 542 to 942 s each on 16 vCPUs (AMD EPYC, Intel Xeon).", "r²SCAN+rVV10 elastic constants in VASP, 6 runs (98 to 102 atoms): 823 to 1,348 s each on 16 vCPUs (AMD EPYC, Intel Xeon).", "HSE06 levels in VASP, 4 runs (98 atoms): 168 to 307 s each on 16 vCPUs (AMD EPYC, Intel Xeon).", "r²SCAN optical spectrum in VASP, 4 runs (98 atoms): 431 to 757 s each on 16 vCPUs (AMD EPYC, Intel Xeon).", "melt and quench on the learned potential PET-MAD-S 1.6 (with VASP's single points, to correct its pressure) (98 atoms): 11,894 s on 4 vCPUs (AMD EPYC)."]}